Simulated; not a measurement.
{"fragment": "Ni(PF3)4", "formula": "NiP4F12", "face": "NiSi₂(111)", "about": "Part of a network of reactions for the thermal atomic layer deposition of NiSi2 on itself. The slab was cut from the crystal at rev-vdW-DF2's lattice (a = 5.437 Å), and is 10.9 Å thick, with its lowest 50% of atoms held and Si outermost. In rev-vdW-DF2 it had the lowest surface energy of 18 endings of 9 low-index faces that aren't polar, each in its smallest cell, at chemical potentials midway between those of the film's equilibria with its two neighbouring solids. In rev-vdW-DF2's tests of this slab with Cl, CO and an adatom, a finer k-mesh than the energies' moved an energy of adsorption by up to 0.02 eV (2.5%), a wider cell (where the site was the same) by 0.009 eV (1.1%), and more held layers by 0.01 eV (1.2%), where the percentages are of those energies' mean size.", "method": "Plane-wave PAW DFT. rev-vdW-DF2 made the structures and vibrations, from starts that learned potentials proposed, and r²SCAN+rVV10, optB88-vdW and RPBE are single points on those structures. optB88-vdW is close kin to rev-vdW-DF2, so their agreement shows little, and RPBE has no dispersion, so it binds large fragments too weakly. A star marks what is adsorbed. Each fragment is alone in its cell on a clean face, where a film that grows is crowded and rough. Energies are electronic, with no zero-point energy unless they say so. The slab is Ni48Si96, with its lowest 72 atoms held, in a cell of 1.54 nm² by 32.5 Å, with a dipole correction. Its k-mesh is 2×2 shifted for structures and 2×2 shifted for energies, which are extrapolated from a Gaussian smearing of 0.2 eV. Each energy had a search for lower electronic states. rev-vdW-DF2's also tested for a magnet, and the other methods have spin only where it found one. Free molecules and solids were relaxed in rev-vdW-DF2 too, in cells and meshes of their own, and each method has one cutoff for them and the slab. Atoms count as bonded within 1.22 times the sum of their covalent radii plus 0.1 Å, and hollows of different stacking aren't told apart. Wavenumbers are with the slab held still, so by the reduced mass the stretch of a bond to one of its atoms is too low, by up to about half where that atom is much the lighter.", "search": "The learned potential PET-MAD relaxed 112 starts, which were made by bringing the free molecule down onto the face, so a form that lies behind a barrier isn't among them. It then tried 96 changes to the lowest. Another learned potential relaxed 144 more starts. DFT relaxed 4 of the proposed structures. Its metal stayed off the slab. ", "known_errors": ["Against 9 binding energies of H, O and small molecules on Ru, Rh and Ir, derived from measurements, the mean absolute error was 0.33 eV (29% of the mean size) in rev-vdW-DF2, 0.49 (43%) in r²SCAN+rVV10, 0.33 (29%) in optB88-vdW and 0.29 (25%) in RPBE. In rev-vdW-DF2, all of them were too strong. RPBE's error is mostly that of NH₃ and two alkanes, which it binds too weakly or not at all. In rev-vdW-DF2, 7 differences between them of over 0.2 eV (0.61 on average) were 25% off, and 100% had the right sign. So rev-vdW-DF2 missed our pass mark (0.2 eV and 25%, with differences under 50% off and 85% right in sign). Trends between faces are barely tested. No measured case had a halogen, a precursor or a large ligand, or was on Mo or a compound.", "In all 26 whole reactions that were checked against tabulated enthalpies (of metal halides, carbonyls and RuO₄), all four methods put the way from the gaseous precursor to the film too far uphill, by a mean 1.6 to 1.9 eV a molecule (47% to 57% of the mean size). Their spread doesn't show this error, and how it's shared among the steps is unknown.", "A random 75 early fragments were searched again, about three times as hard and from another seed. In rev-vdW-DF2 that found a state over 0.1 eV lower (3% of a mean formation energy) in 6 of them, by at most 0.8 eV. The larger ones among them had had about 50 to 65 starts on PET-MAD, where later ones have 112."], "adsorption_energy_eV": {"reaction": "Ni(PF3)4(g) → Ni(PF3)4*", "rev-vdW-DF2": -0.49, "r²SCAN+rVV10": -0.58, "optB88-vdW": -0.68, "RPBE": 0.24, "range": "0.92 eV, 185% of their mean size (0.19 eV without RPBE)", "signs": "differ, but only by RPBE's"}, "formation_energy_eV": {"reaction": "Ni(solid) + 12 HF(g) + 4 PH3(g) → Ni(PF3)4* + 12 H2(g)", "rev-vdW-DF2": -8.0, "r²SCAN+rVV10": -8.8, "optB88-vdW": -8.74, "RPBE": -5.27, "range": "3.53 eV, 46% of their mean size (0.80 eV without RPBE)", "signs": "agree"}, "desorption": {"about": "Whole, by detailed balance with an ideal gas, assuming that every collision sticks with no barrier, on 15 sites a nm². It may react sooner. The adsorbate's atoms vibrate harmonically on a rigid slab, with imaginary modes and those under 50 cm⁻¹ raised to that, which understates the entropy of what is loosely bound.", "°C": [200, 300, 400], "rev-vdW-DF2_zero_point_change_on_adsorbing_eV": 0.01, "free_energy_of_adsorption_at_10_Pa_eV": {"rev-vdW-DF2": [0.83, 1.09, 1.35], "r²SCAN+rVV10": [0.75, 1.01, 1.27], "optB88-vdW": [0.64, 0.9, 1.16]}, "log10_rate_constant_per_s": {"rev-vdW-DF2": [12.5, 13.2, 13.6], "r²SCAN+rVV10": [11.6, 12.4, 13.0], "optB88-vdW": [10.4, 11.5, 12.2], "range": [2.1, 1.7, 1.4]}, "unbound_at_this_structure_or_too_weakly_bound_for_a_rate_in": ["RPBE"]}, "in_rev-vdW-DF2": {"bonded": "no bond to the slab", "bonds_to_the_slab_Å": "none, and the nearest contact is 3.45 Å", "own_bonds_Å": {"Ni1–P3": 2.1, "F2–P3": 1.58, "P3–F4": 1.58, "P3–F5": 1.58, "Ni1–P7": 2.1, "F6–P7": 1.58, "P7–F8": 1.58, "P7–F9": 1.58, "Ni1–P11": 2.1, "F10–P11": 1.58, "P11–F12": 1.58, "P11–F13": 1.58, "Ni1–P15": 2.1, "F14–P15": 1.58, "P15–F16": 1.58, "P15–F17": 1.58}, "bader_charge_e": -0.1, "bader_charges_e": {"Ni1": -0.02, "F2": -0.8, "P3": 2.37, "F4": -0.79, "F5": -0.81, "F6": -0.79, "P7": 2.39, "F8": -0.79, "F9": -0.79, "F10": -0.81, "P11": 2.37, "F12": -0.8, "F13": -0.79, "F14": -0.8, "P15": 2.37, "F16": -0.81, "F17": -0.79}, "work_function_eV": {"clean": 4.74, "with_it": 4.71}, "largest_move_of_a_slab_atom_Å": 0.02, "wavenumbers_cm-1": "3 10 15 18 21 22 26 34 35 38 49 50 60 61 62 154 154 155 189 202 205 205 205 205 314 316 316 336 336 341 354 354 359 362 362 480 481 486 497 793 793 806 814 816 816 833 834 841 842 846 895", "poses_and_their_eV_above_it_on_the_structures_mesh": [["no bond to the slab", 0.0], ["no bond to the slab", 0.03]], "structure_Å": "Ni1 0.00 0.00 4.60; F2 1.17 -2.63 3.22; P3 -0.07 -1.99 3.95; F4 -0.29 -3.12 5.03; F5 -1.19 -2.45 2.93; F6 1.16 -0.75 7.46; P7 0.00 0.00 6.70; F8 -1.22 -0.63 7.47; F9 0.07 1.37 7.47; F10 2.71 0.20 2.92; P11 1.76 0.93 3.95; F12 1.69 2.34 3.23; F13 2.86 1.30 5.03; F14 -2.86 0.30 3.23; P15 -1.69 1.06 3.95; F16 -1.53 2.26 2.93; F17 -2.56 1.82 5.03"}, "run_times": ["a search for a fragment's poses with the learned potential PET-MAD (161 atoms): 2,565 s on 16 vCPUs (Intel Xeon).", "relaxations with a learned potential, and not DFT (161 atoms): 33 s on one shared H100.", "rev-vdW-DF2 relaxation of a slab, 5 runs (144 to 161 atoms): 56 to 651 s each on 16 vCPUs (AMD EPYC, Intel Xeon).", "rev-vdW-DF2 single point on a slab, with a search for lower electronic states, 3 runs (144 to 161 atoms): 79 to 869 s each on 16 vCPUs (AMD EPYC, Intel Xeon).", "r²SCAN+rVV10 single point on a slab, with a search for lower electronic states, 2 runs (144 to 161 atoms): 226 to 239 s each on 16 vCPUs (AMD EPYC).", "optB88-vdW single point on a slab, with a search for lower electronic states, 2 runs (144 to 161 atoms): 64 to 68 s each on 16 vCPUs (AMD EPYC).", "RPBE single point on a slab, with a search for lower electronic states, 2 runs (144 to 161 atoms): 47 to 70 s each on 16 vCPUs (AMD EPYC).", "rev-vdW-DF2 force constants of an adsorbate by finite differences in the DFT code, 3 runs (161 atoms): 795 to 2,207 s each on 16 vCPUs (AMD EPYC, Intel Xeon)."]}